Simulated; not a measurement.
{"material": "amorphous SiO₂/largely crystalline HfO₂ with an oxide layer of 50% V and 50% Y, at 3.6×10¹⁴ cations/cm²", "family": "thinner and thicker dipole layers between amorphous silica and largely crystalline hafnia", "design": {"dopant": "V", "codopant": "Y", "share": 50, "cations": 4}, "added_cations_1e14_per_cm2": {"V": 1.81, "Y": 1.81}, "method": "Learned potentials made this structure. NEP89 quenched the two films, and PET-MAD relaxed them, and then, with every mass set to 25 u, melted the middle of the stack at 5000 K, held it at 3200 K for 4.5 ps, cooled it to 1400 K in 9 ps and then to 100 K, and relaxed it. r²SCAN at 500 eV (PAW, Γ point, dipole correction) then relaxed it for up to 12 steps, towards 0.12 eV/Å. Atoms tagged 0 stayed where the potentials put them, and those tagged 2 moved as one body. The undoped stacks' and crystalline oxides' values were calculated beforehand in the DFT code, with the same PAW files. A threshold shift is the vacuum step of a blank, which is the same stack with a layer of HfO₂, less this stack's. The blank's layer has as many cations as this one. What HSE06 adds to the blank is taken from a blank with eight. No cell was tested for whether bonds still join the silica to the hafnia.", "check_against_measurements": "At this dose the method failed its check. With La, Al and Y, mean shifts from the blank were 0.165 V off, where predicting no shift gives 0.166, though the three came out in the measured order. From the stack with no layer, which wasn't the check's zero, they were 0.05 V off. The measured values were interpolated or scaled from other doses, and the other elements and quantities are unchecked at this one. No measured shift was compared for V. Measured with Y alone, in other stacks: −0.14 V for 0.1 nm of its oxide, and −0.22 V for 0.7 nm (Zheng et al., IEEE Transactions on Electron Devices, 2022).", "limits": "There is no silicon channel, gate metal or fixed charge, and the layer was put at the interface by hand. The potentials have no explicit long-range electrostatics. PET-MAD's energies favour large dipoles more than r²SCAN's do, so it probably exaggerates differences between layers. The slab's free faces can set its gap. The melt's height is fixed by an assumed volume for each oxide, which the added thickness mostly repeats.", "note": "This is one small glass. Its step scatters from glass to glass by 0.6 to 1.2 V, depending on the layer, so only the mean of many is a prediction. A state's shares are as the DFT code divides it among the atoms, and another division would give other shares.", "zero_of_the_shifts": "The blank only adds HfO₂ to HfO₂, which should shift nothing, yet its vacuum step lies 0.21 ± 0.05 V from that of the stack with no layer, for an unknown cause. So the zero of these shifts is unsure by about that much, and those from the blank were mostly more negative than the measured ones. This layer's mean shift is negative from the blank and positive from the stack with no layer, so the calculation doesn't show which way it moves a threshold.", "threshold_shift_of_all_cells_V": {"mean": -0.202, "standard_error": 0.075, "cells": 128, "mean_from_the_stack_with_no_layer": 0.011}, "r2SCAN": {"vacuum_step_hafnia_less_silica_eV": -0.392, "slab_gap_eV": 1.897, "highest_filled_state_shares": {"Si": 0.0, "O": 0.95, "Hf": 0.05, "Y": 0.0, "V": 0.0}, "lowest_empty_state_shares": {"Si": 0.01, "O": 0.28, "Hf": 0.02, "Y": 0.0, "V": 0.69}, "threshold_shift_V": -1.052, "largest_force_left_eV_per_angstrom": 0.056, "dopants": {"V": {"effective_coordination_number": 3.96, "oxygen_bond_angstrom": 1.726, "share_of_its_oxygens_on_Si": 0.38, "share_of_its_oxygens_on_Hf": 0.75}, "Y": {"effective_coordination_number": 6.44, "oxygen_bond_angstrom": 2.335, "share_of_its_oxygens_on_Si": 0.42, "share_of_its_oxygens_on_Hf": 0.67}}, "Si_O_Si_bridges": 44, "oxygens_on_one_Si": 8, "O_O_bonds": 0}, "structure_from_the_learned_potentials": {"cell_angstrom": [10.5, 10.5, 28.0], "elements": "Si O O O O O O Si O Si O O Si O Si Si O O O O O O O Si O Si Si Si O Si O O Si O Si O O O Si Si O O O O O O Si Si O O O O O O Si Si O O O O O Si Si O O O O Si O Si O Si Hf O O Hf O O Hf Hf Hf O O Hf O O Hf O O O O O O Hf Hf O O Hf O O O O O O O O Hf O O Hf O O Hf Hf O O Hf O O O O O O Hf O Hf O O O Hf O O O Hf Hf Hf Hf O O O O O Hf Hf O O Y O O Y O O O V V O", "tags": "111010101010111010011001010101100011111010010110000111001101001101000001211112221112221121212212111211121112221221221211222121111212212121212222111111111111", "positions_angstrom": [[7.716, 2.229, 10.742], [1.855, 9.451, 12.724], [1.498, 1.522, 11.56], [4.388, 4.452, 6.182], [2.932, 7.553, 11.702], [7.135, 4.186, 6.115], [4.253, 1.591, 12.083], [8.097, 5.47, 6.491], [6.981, 2.134, 12.195], [2.338, 1.19, 5.927], [6.601, 1.362, 9.896], [5.652, 2.505, 7.56], [5.427, 7.042, 9.691], [6.902, 6.336, 10.043], [0.212, 5.18, 11.849], [0.326, 8.301, 8.552], [7.747, 8.224, 11.729], [5.387, 7.601, 8.16], [7.51, 8.94, 7.093], [6.037, 10.134, 12.647], [3.976, 5.29, 12.492], [2.685, 3.723, 7.894], [7.8, 0.941, 7.684], [0.234, 2.298, 10.829], [9.202, 10.196, 5.538], [5.708, 1.256, 12.69], [0.176, 9.542, 5.869], [3.195, 6.001, 11.31], [9.549, 5.746, 5.79], [3.048, 1.171, 11.1], [9.514, 6.057, 11.134], [5.148, 8.707, 5.898], [6.307, 1.23, 8.331], [0.181, 9.492, 7.483], [2.232, 8.907, 11.212], [0.092, 5.412, 13.462], [9.464, 8.174, 9.55], [4.115, 6.102, 9.953], [7.369, 5.016, 9.22], [5.132, 10.328, 6.154], [9.231, 1.601, 10.753], [1.743, 5.409, 5.954], [5.978, 4.854, 8.396], [1.66, 5.42, 11.14], [0.517, 6.892, 7.761], [3.374, 1.996, 9.738], [0.732, 5.646, 14.957], [0.481, 6.482, 6.187], [0.49, 7.967, 5.402], [2.345, 2.781, 5.469], [3.814, 0.568, 5.609], [5.393, 8.253, 10.792], [1.403, 8.589, 9.793], [10.368, 3.626, 11.648], [2.765, 4.144, 6.324], [6.256, 7.944, 6.829], [7.739, 3.738, 10.14], [5.707, 7.829, 13.546], [8.501, 5.274, 8.066], [3.195, 10.118, 10.714], [6.557, 0.323, 5.492], [7.849, 10.387, 6.422], [6.208, 8.526, 12.168], [10.098, 8.211, 12.28], [1.267, 0.123, 5.297], [0.809, 2.564, 9.345], [5.297, 0.058, 7.78], [2.272, 2.344, 8.64], [1.971, 1.234, 7.51], [5.749, 4.013, 7.006], [7.004, 6.656, 6.211], [9.121, 7.653, 11.059], [10.063, 2.31, 22.268], [9.318, 9.457, 17.109], [7.386, 4.278, 18.939], [0.701, 5.835, 18.66], [4.331, 9.603, 17.486], [3.666, 4.059, 22.694], [2.223, 7.557, 21.173], [4.814, 5.807, 22.261], [3.233, 4.225, 17.183], [6.85, 0.61, 16.105], [7.332, 7.6, 18.969], [10.062, 5.809, 22.276], [6.063, 5.808, 20.676], [6.105, 0.557, 22.642], [0.565, 2.39, 18.571], [4.552, 6.064, 16.75], [8.914, 7.56, 22.703], [4.685, 1.837, 17.141], [8.917, 0.566, 22.702], [9.458, 2.348, 17.103], [8.915, 4.058, 22.698], [4.812, 9.304, 22.266], [0.445, 9.327, 18.544], [0.813, 9.302, 20.691], [4.597, 3.762, 15.461], [8.539, 4.203, 17.295], [0.817, 7.373, 14.827], [0.856, 4.06, 22.641], [7.384, 5.848, 16.904], [2.131, 5.962, 17.322], [10.003, 4.21, 18.706], [3.341, 9.306, 20.879], [9.961, 7.39, 18.318], [1.932, 7.737, 19.039], [3.336, 7.64, 17.436], [8.593, 2.31, 20.879], [0.857, 0.559, 22.641], [7.479, 7.559, 21.169], [10.017, 0.618, 18.854], [3.665, 7.557, 22.693], [10.064, 9.308, 22.278], [5.898, 5.698, 18.489], [8.592, 9.311, 20.892], [3.337, 5.808, 20.877], [8.361, 0.67, 17.393], [0.82, 2.308, 20.685], [1.972, 2.439, 17.022], [2.029, 0.54, 18.96], [0.811, 5.812, 20.689], [3.344, 2.306, 20.884], [6.106, 4.064, 22.641], [3.005, 0.66, 17.174], [3.666, 0.555, 22.697], [5.962, 9.13, 18.626], [8.582, 7.748, 14.874], [1.971, 4.039, 19.01], [6.616, 8.59, 16.736], [7.48, 0.56, 21.174], [4.729, 7.46, 18.872], [8.591, 5.81, 20.888], [6.105, 7.554, 22.637], [8.333, 7.616, 17.022], [7.476, 4.06, 21.169], [2.035, 9.28, 14.691], [4.812, 2.307, 22.273], [10.402, 9.744, 14.556], [6.066, 2.314, 20.691], [10.157, 5.328, 16.168], [0.856, 7.56, 22.651], [6.066, 9.303, 20.684], [2.228, 4.057, 21.168], [2.229, 0.556, 21.17], [3.505, 8.004, 15.276], [7.181, 0.286, 18.944], [5.472, 9.646, 15.135], [3.288, 0.209, 15.169], [7.066, 3.205, 16.245], [4.29, 5.982, 14.464], [5.519, 1.508, 14.27], [1.705, 9.388, 16.882], [2.233, 5.078, 15.028], [9.934, 8.249, 14.033], [5.64, 2.42, 15.832], [4.598, 4.246, 18.541]]}, "structure_after_r2SCAN": {"cell_angstrom": [10.5, 10.5, 28.0], "elements": "Si O O O O O O Si O Si O O Si O Si Si O O O O O O O Si O Si Si Si O Si O O Si O Si O O O Si Si O O O O O O Si Si O O O O O O Si Si O O O O O Si Si O O O O Si O Si O Si Hf O O Hf O O Hf Hf Hf O O Hf O O Hf O O O O O O Hf Hf O O Hf O O O O O O O O Hf O O Hf O O Hf Hf O O Hf O O O O O O Hf O Hf O O O Hf O O O Hf Hf Hf Hf O O O O O Hf Hf O O Y O O Y O O O V V O", "tags": "111010101010111010011001010101100011111010010110000111001101001101000001211112221112221121212212111211121112221221221211222121111212212121212222111111111111", "positions_angstrom": [[7.769, 2.254, 10.699], [1.983, 9.557, 12.608], [1.544, 1.517, 11.521], [4.388, 4.452, 6.182], [2.937, 7.554, 11.661], [7.135, 4.186, 6.115], [4.29, 1.566, 12.026], [8.097, 5.47, 6.491], [7.026, 2.253, 12.137], [2.338, 1.19, 5.927], [6.641, 1.369, 9.886], [5.652, 2.505, 7.56], [5.454, 7.063, 9.686], [6.909, 6.331, 10.05], [0.308, 5.203, 11.81], [0.326, 8.301, 8.552], [7.847, 8.275, 11.647], [5.387, 7.601, 8.16], [7.51, 8.94, 7.093], [6.172, 10.237, 12.526], [4.133, 5.348, 12.385], [2.685, 3.723, 7.894], [7.8, 0.941, 7.684], [0.274, 2.313, 10.834], [9.202, 10.196, 5.538], [5.77, 1.343, 12.608], [0.176, 9.542, 5.869], [3.25, 6.011, 11.255], [9.549, 5.746, 5.79], [3.087, 1.15, 11.044], [9.608, 6.094, 11.115], [5.148, 8.707, 5.898], [6.307, 1.23, 8.331], [0.181, 9.492, 7.483], [2.293, 8.924, 11.129], [0.283, 5.523, 13.4], [9.459, 8.18, 9.485], [4.126, 6.153, 9.883], [7.37, 5.024, 9.21], [5.132, 10.328, 6.154], [9.273, 1.617, 10.748], [1.743, 5.409, 5.954], [5.978, 4.854, 8.396], [1.746, 5.378, 11.073], [0.517, 6.892, 7.761], [3.403, 2.017, 9.707], [1.005, 5.864, 14.832], [0.481, 6.482, 6.187], [0.49, 7.967, 5.402], [2.345, 2.781, 5.469], [3.814, 0.568, 5.609], [5.45, 8.295, 10.76], [1.424, 8.578, 9.751], [10.428, 3.646, 11.663], [2.765, 4.144, 6.324], [6.256, 7.944, 6.829], [7.803, 3.748, 10.088], [5.881, 7.944, 13.472], [8.501, 5.274, 8.066], [3.245, 10.12, 10.562], [6.557, 0.323, 5.492], [7.849, 10.387, 6.422], [6.327, 8.622, 12.083], [10.249, 8.34, 12.108], [1.267, 0.123, 5.297], [0.819, 2.589, 9.341], [5.297, 0.058, 7.78], [2.272, 2.344, 8.64], [1.971, 1.234, 7.51], [5.749, 4.013, 7.006], [7.004, 6.656, 6.211], [9.211, 7.684, 11.011], [10.384, 2.618, 22.035], [9.591, 9.74, 16.901], [7.678, 4.562, 18.738], [0.989, 6.106, 18.428], [4.622, 9.885, 17.248], [3.986, 4.366, 22.461], [2.544, 7.865, 20.94], [5.135, 6.115, 22.027], [3.539, 4.488, 16.979], [7.114, 0.871, 15.908], [7.643, 7.916, 18.752], [10.382, 6.117, 22.043], [6.384, 6.116, 20.442], [6.426, 0.864, 22.409], [0.867, 2.678, 18.353], [4.862, 6.331, 16.545], [9.234, 7.868, 22.47], [4.978, 2.069, 17.004], [9.238, 0.874, 22.469], [9.789, 2.636, 16.875], [9.235, 4.366, 22.465], [5.133, 9.612, 22.033], [0.715, 9.613, 18.354], [1.134, 9.61, 20.458], [4.92, 3.974, 15.295], [8.838, 4.466, 17.12], [1.049, 7.572, 14.656], [1.177, 4.368, 22.408], [7.703, 6.114, 16.709], [2.45, 6.242, 17.125], [10.293, 4.476, 18.543], [3.662, 9.614, 20.646], [10.261, 7.683, 18.13], [2.233, 8.033, 18.814], [3.637, 7.904, 17.253], [8.913, 2.618, 20.646], [1.178, 0.867, 22.408], [7.799, 7.867, 20.936], [10.305, 0.913, 18.633], [3.986, 7.865, 22.46], [10.385, 9.616, 22.045], [6.196, 5.976, 18.276], [8.912, 9.619, 20.658], [3.658, 6.115, 20.644], [8.669, 0.969, 17.163], [1.141, 2.616, 20.452], [2.278, 2.715, 16.799], [2.319, 0.826, 18.74], [1.132, 6.12, 20.456], [3.665, 2.614, 20.651], [6.427, 4.372, 22.408], [3.265, 0.93, 16.953], [3.987, 0.863, 22.464], [6.261, 9.438, 18.407], [8.828, 7.948, 14.694], [2.274, 4.329, 18.768], [6.905, 8.855, 16.532], [7.8, 0.868, 20.941], [5.047, 7.754, 18.658], [8.911, 6.118, 20.655], [6.426, 7.862, 22.404], [8.623, 7.893, 16.859], [7.797, 4.368, 20.936], [2.247, 9.497, 14.574], [5.133, 2.615, 22.04], [10.595, 9.966, 14.386], [6.387, 2.622, 20.457], [10.482, 5.595, 16.089], [1.176, 7.867, 22.418], [6.387, 9.611, 20.451], [2.548, 4.365, 20.935], [2.549, 0.864, 20.937], [3.735, 8.246, 15.108], [7.493, 0.583, 18.707], [5.685, 9.842, 15.014], [3.477, 0.451, 14.969], [7.369, 3.416, 16.114], [4.557, 6.19, 14.29], [5.634, 1.635, 14.174], [1.95, 9.668, 16.692], [2.503, 5.3, 14.876], [10.171, 8.461, 13.869], [5.948, 2.608, 15.704], [4.906, 4.526, 18.335]]}, "run_times": ["melt and quench of 2 cells with the learned potential PET-MAD, 64 runs (156 atoms): 1,928 to 7,287 s each on 4 vCPUs (AMD EPYC, Intel Xeon).", "r²SCAN relaxation, 128 runs (156 atoms): 80 to 894 s each on 16 vCPUs (AMD EPYC, Intel Xeon).", "HSE06 single point, 4 runs (156 atoms): 507 to 569 s each on 16 vCPUs (AMD EPYC)."]}